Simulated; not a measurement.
{"formula": "Li2In", "space_group": "Cmcm", "property": "Seebeck coefficient against doping and temperature", "of": {"carriers": "electrons"}, "method": {"name": "Boltzmann equation at a constant relaxation time, on HSE06's bands with spin–orbit coupling, as our own script fitted them to its levels and r²SCAN's", "program": "The DFT code and BoltzTraP2 26.3.1", "known_error": "In our tests on five undoped semimetals at 300 K, it had the wrong sign in two, and missed the measured coefficients by 8 to 79 μV/K, while it gave another, Fe₂VAl, a false gap of about 1 eV. In later tests with the DFT code on ScAs and WSi₂, whose bands overlap by over 1 eV, it had the right signs, and missed their small coefficients by up to 7 μV/K. Our only test on a doped crystal whose bands overlap by over 0.1 eV in r²SCAN was Cu₃SbSe₄, which is really a semiconductor, and there it missed measured coefficients by up to 370 μV/K."}, "notes": ["Each mass is that of one parabolic band with as many electrons and the same conductivity or Seebeck coefficient. Those are of the electrons alone, and count the undoped crystal's own among them.", "The values without an axis are for grains of all orientations side by side.", "While one sign of carrier conducts, the coefficient depends on how the relaxation time changes with energy, and not on its length. The second set of values has scattering in proportion to the density of states, which in doped crystals missed measurements by more, nearly always falling short, and sometimes had the wrong sign. Among undoped semimetals it had the measured sign in CoSi, NbP, NbAs, TaAs and ScAs, but on r²SCAN's bands not in Fe₂VAl.", "Doping only moves the Fermi level in the static crystal's bands, which is crude at 10²¹ per cm³. Phonon drag and polarons are left out, and whether the crystal can be so doped or so heated isn't calculated."], "caution": "Some of these results are doubtful; see the notes after them.", "structure": {"cell": {"a": 4.736, "b": 9.968, "c": 4.724}, "sites": [["Li", "4c", 0, 0.0895, 0.25], ["Li", "4c", 0, 0.7422, 0.25], ["In", "4c", 0, 0.4132, 0.25]], "relaxed_in": "r²SCAN", "starting_structure": "a calculated one from the Materials Project"}, "values": {"seebeck_coefficient_microvolt_per_K": null}, "ground_state": {"method": "r²SCAN", "program": "dft", "energy_above_hull_meV_per_atom": 0, "magnetic_order": "none"}, "notes_on_the_results": {"notes": ["The interpolation misses further points by about 18 meV and puts a band edge 64 meV beyond every calculated level, which is more than our check allows. So the figures are only a guide, and aren't counted as this crystal's values.", "The bands are r²SCAN's, corrected by a fit to HSE06's own levels at 71 k-points. Near the edges the fit misses a point that is left out of it by about 4 meV, on average.", "The bands have an overlap of 3.46 eV, against an overlap of 3.12 eV in r²SCAN with spin–orbit coupling. A narrow gap or an overlap can change much with the method, and these results with it.", "Within 0.3 eV of their bottom, the conduction bands have minima at a point near k = (0.56, 0.01, 0.5) (2 valleys). Here k is in the reciprocal axes of the conventional cell. Valleys with a barrier of under 15 meV between them count as one.", "BoltzTraP2 interpolated the bands from 842 k-points that symmetry leaves distinct, and misses further points in and around the overlap by about 18 meV.", "If the real crystal has a gap, even HSE06 may leave it too narrow or closed, since the structure was relaxed without one, which can move the bonds that set it.", "The undoped crystal's own electrons and holes change the coefficient by 10 μV/K or more up to 10²¹ per cm³ at 300 K, up to 10²¹ at 600 K and up to 10²¹ at 900 K, and the second set's often at heavier doping and lower temperature too. Those values, of which some even have their sign reversed, hang on the overlap, and on giving electrons and holes the same relaxation time.", "The undoped values hang on the overlap, and the coefficient above all on the assumption that electrons and holes have the same relaxation time. At 300, 600 and 900 K the two sets disagree even in its sign, so the bands alone don't settle it.", "No doping that was calculated gives the coefficient the carriers' own sign, so they have no power factor.", "The remaining notes are on the crystal's structure and ground state.", "Learned potentials relaxed some other structures of this formula and put them higher, and DFT didn't calculate them, so one may still be lower."]}, "run_times": {"this_property": ["r²SCAN+SOC single point with band energies, 8 runs (6 atoms, 432 k-points): from 4 s (bands at 9 k-points) to 34 s (bands at 287 k-points) on 16 vCPUs, summing to 2.4 min.", "Gaussian-process model of a hybrid's correction to the bands, 3 runs: 1 to 2 s each on 4 vCPUs (AMD EPYC), summing to 4 s.", "HSE06+SOC single point with band energies, 2 runs (6 atoms, 90 k-points, light settings): 29 s (bands at 20 k-points) and 73 s (bands at 27 k-points) on 16 vCPUs.", "BoltzTraP2, band interpolation and Boltzmann transport (6 atoms, 7 bands, 842 irreducible k-points): 41 s on 4 vCPUs (AMD EPYC).", "BoltzTraP2, band interpolation and search for valleys (6 atoms, 7 bands, 842 irreducible k-points): 34 s on 4 vCPUs (AMD EPYC).", "Together these used 71 vCPU-minutes."]}}